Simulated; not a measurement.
{"formula": "CaF2", "space_group": "Fm-3m", "property": "relaxed structure and ground state", "method": {"name": "vdW-DF3-opt2", "program": "VASP 6.6.1", "in_general": "The crystal is relaxed with density functional theory in VASP, a plane-wave PAW code, using vdW-DF3-opt2, a nonlocal van der Waals functional, with spin. DFT starts from a learned potential's guess (PET-MAD or PET-OMat) where that lies near the starting structure, and from the starting structure too where the guess goes far. A few collinear magnetic orders are tried wherever a moment survives, and the relaxation keeps the starting symmetry unless such an order lowers it. All this is at 0 K, for perfectly ordered crystals, without zero-point energy, spin–orbit coupling or a Hubbard U. VASP gives the energies, forces and stresses, and our own optimiser moves the atoms and the cell, with the stress corrected for the finite cutoff."}, "values": {"volume_Å3_per_atom": 13.43, "density_g_per_cm3": 3.22, "formation_energy_eV_per_atom": -4.128, "band_gap_eV": 7.15, "least_direct_gap_eV": 7.42, "magnetic_order": "none"}, "structure": {"cell": {"a": 5.442}, "sites": [["Ca", "4a", 0, 0, 0], ["F", "8c", 0.25, 0.25, 0.25]], "relaxed_in": "vdW-DF3-opt2", "starting_structure": "a measured one from the Crystallography Open Database", "before_relaxation": {"space_group": "Fm-3m", "cell": {"a": 5.463}, "sites": [["Ca", "4a", 0, 0, 0], ["F", "8c", 0.25, 0.25, 0.25]]}}, "measured": ["Measured at 298 K: a = 5.463 Å (Schreyer et al., Journal of Applied Crystallography, 2014; COD 2300449). The relaxed volume is 1.1% smaller."], "notes_on_the_results": {"notes": ["Relaxed CaF₂: space group Fm-3m, 3 atoms in the primitive cell, 13.43 Å³ per atom, 3.22 g/cm³", "Neighbours: Ca has 8 F at 2.36 Å [CaF₈ cube]. F has 4 Ca at 2.36 Å. The shortest Ca–Ca distance is 3.85 Å.", "Formation energy: −4.128 eV per atom, from fcc Ca (space group Fm-3m) and F₂ molecules.", "Magnetism: no moments survive from a start with parallel spins.", "Band gap (vdW-DF3-opt2): 7.15 eV, indirect, from X to Γ. The least direct gap is 7.42 eV, at Γ."]}, "run_times": {"this_calculation": ["VASP, vdW-DF3-opt2 single point, 2 runs (3 atoms): 11 s (8×8×8 k-mesh) and 13 s (5×5×5 k-mesh, spin-polarised, light settings) on 16 vCPUs (AMD EPYC).", "The learned potential PET-OMat, finite-difference Hessian to precondition DFT's relaxation (3 atoms): 9 s on 4 vCPUs (AMD EPYC).", "VASP, vdW-DF3-opt2 relaxation (3 atoms, 5×5×5 k-mesh, 2 steps): 16 s on 16 vCPUs (AMD EPYC).", "VASP, vdW-DF3-opt2 single point with band energies (3 atoms, 6×6×6 k-mesh, bands at 80 k-points): 17 s on 16 vCPUs (AMD EPYC).", "Together these used 16 vCPU-minutes."]}}